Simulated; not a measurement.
{"formula": "KTlTcCl6", "space_group": "P-31c", "property": "magnetic ordering temperature, exchange couplings and magnons", "method": {"name": "r²SCAN+rVV10 fit to collinear orders' energies, with a classical Monte Carlo", "program": "The DFT code and UppASD 6.0.2", "known_error": "On insulators in our tests, it came within a quarter of the measured ordering temperature for 8 of 17, and was mostly too high."}, "notes": ["These values belong to the calculated collinear order, which may well not be the real one, and another order would have others.", "The couplings are from the energies of collinear orders, with the relaxed crystal held. 9 runs were made, in cells of up to 36 atoms. The k-meshes have 9 to 18 points.", "The Curie–Weiss temperature is much rougher than an ordering temperature, and can have the wrong sign where couplings compete.", "With the same couplings, quantum spins S would have mean-field and Curie–Weiss temperatures (S + 1)/S times as large as these classical ones.", "The values leave out spin–orbit coupling.", "The remaining notes are on the crystal's structure and ground state.", "Without a U, the gap in r²SCAN+rVV10 of a compound with moments on an open d shell can be several times too narrow.", "r²SCAN+rVV10 can choose the wrong magnetic order, or give one to a crystal that really has none."], "caution": "Some of these results are doubtful; see the notes after them.", "structure": {"cell": {"a": 7.441, "c": 11.177}, "sites": [["K", "2c", "1/3", "2/3", 0.25], ["Tl", "2b", 0, 0, 0], ["Tc", "2d", "2/3", "1/3", 0.25], ["Cl", "12i", 0.0737, 0.4077, 0.6278]], "relaxed_in": "r²SCAN+rVV10", "starting_structure": "a calculated one from the Alexandria database"}, "values": {"neel_temperature_K": null}, "ground_state": {"method": "r²SCAN+rVV10", "program": "dft", "energy_above_hull_meV_per_atom": 91, "magnetic_order": "antiferromagnetic"}, "notes_on_the_results": {"notes": ["The fit is too poor for any of the figures below to be given as a value. Such a misfit comes from couplings of more than two spins, from orbitals that are filled differently in different orders, or from longer couplings than could be fitted.", "They are fitted to E = −Σ J e·e over pairs of unit vectors, so a positive J favours parallel spins. There are 2 couplings, out to 7.4 Å, which take in those of longer bonds. The fit misses the energies by 0.46 meV per spin, where those energies span 5.2 meV per spin. The spins are Tc 3.0 μB, by the orders' net moments.", "The chief couplings in meV, each with the first atom's number of such neighbours and how their spins lie: Tc–Tc −0.83 (6 at 7.05 Å, opposed), −0.34 (6 at 7.44 Å, parallel).", "All of one atom's couplings add up to: Tc +2.93 meV. In such a sum each counts as positive where it favours this order. In the model, parallel spins lie 5.0 meV per spin above this order, with the structure held.", "Cooled in UppASD, the model ends in a spiral or canted state, 0.05 meV per spin below this order. That gain is 3.4% of the cooled state's energy. In that state the Tc–Tc pairs at 7.05 Å that are opposed in this order have a mean cosine of −0.82, and the Tc–Tc pairs at 7.44 Å that are parallel in this order have a mean cosine of +0.50. The gain is under twice what the fit misses its own energies by, so it doesn't show which state is really lower.", "In a classical Monte Carlo (UppASD) the cooled state orders at 4.2 K, against 12 K in mean field. That state isn't the collinear order that was calculated. In two directions or three the order has next to no stiffness against a slow twist, since its couplings are weak there, or cancel. The Monte Carlo's figure then rests on what little holds the order together, and on the shape of the sample that was simulated, so it isn't given as a value. Whether and where the real crystal orders would also depend on quantum fluctuations and on the anisotropy, which is left out. The Curie–Weiss temperature is −27 K for these classical spins."]}, "run_times": {"this_property": ["r²SCAN+rVV10 single point, 2 runs (18 atoms, 18 k-points, spin-polarised): 23 to 32 s each on 4 vCPUs (Intel Xeon).", "r²SCAN+rVV10 single point, 7 runs (36 atoms, spin-polarised): from 11 s (9 k-points) to 37 s (12 k-points) on 16 vCPUs, summing to 2.2 min.", "UppASD, classical Heisenberg Monte Carlo temperature scan with the model's ground state (2 spins and 12 couplings per cell, supercells of some thousands of spins): 2.2 min on 16 vCPUs (Intel Xeon).", "Together these used 74 vCPU-minutes."]}}